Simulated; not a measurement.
{"formula": "Tl2Pd3PtS6", "space_group": "P-3m1", "property": "orbital make-up of the electronic states", "method": {"name": "r²SCAN, with Löwdin's projections of the states", "program": "our DFT code", "known_error": "In our tests on 61 crystals, our DFT code and VASP agreed within 0.05 eV on a centre and 1 point on a share nine times in ten, but another choice of orbitals often changes a share by 10 to 60% of itself, and typically moves a centre by 0.1 eV, or by 0.3 for an early metal's d and 0.7 for a metal's p."}, "notes": ["Our DFT code projects the states on free atoms' orbitals, made orthogonal by Löwdin's method, and our own script averages over energy, so counts and shares are approximate.", "A shell's centre is the mean energy of the middle 80% of its filled states, over all its element's atoms, and its marks are the means around their 10% and 90% points. Its count includes its share of the bonds, so a formally empty shell has one too.", "Energies are from the valence-band top, and states are counted down to −12 eV, or −17 for Tl 6s, Tl 6p and S 3p. A shell may have gaps between its marks, so its centre is a mean and needn't be a level. Weight in a distant band can pull a mark far out, and the centre too.", "The shares of the highest filled and the lowest empty state are means over any states that are degenerate with them. Those within 0.3 eV can differ, since a flatter band nearby can outweigh that state.", "The rest of the states lies in shells that aren't named, such as most elements' outer s, or in no orbital, as between the atoms. Most metals' empty p shells aren't projected on, so their neighbours' counts and shares take in part of that weight.", "These states are calculated without spin–orbit coupling, which would split Pt 5d and Tl 6p."], "caution": "The crystal's structure or ground state is in some doubt; see the notes after the results.", "values": {"filled_shells": {"Tl 6s": {"electrons_per_atom": 1.9, "centre_eV": -4.66, "lower_mark_eV": -6.4, "upper_mark_eV": -0.8}, "Tl 6p": {"electrons_per_atom": 0.9, "centre_eV": null, "lower_mark_eV": null, "upper_mark_eV": -0.9}, "Pd 4d": {"electrons_per_atom": 8.9, "centre_eV": -2.82, "lower_mark_eV": -5.1, "upper_mark_eV": -1.0}, "Pt 5d": {"electrons_per_atom": 8.2, "centre_eV": -3.75, "lower_mark_eV": -5.7, "upper_mark_eV": -1.1}, "S 3p": {"electrons_per_atom": 4.5, "centre_eV": -3.1, "lower_mark_eV": -5.8, "upper_mark_eV": -0.6}}, "shares_within_0.3_eV_of_the_valence_band_top_percent": {"S 3p": 52, "Pd 4d": 27, "Tl 6s": 13, "Pt 5d": 4, "Tl 6p": 2, "the rest": 4}, "shares_within_0.3_eV_of_the_conduction_band_bottom_percent": {"Pd 4d": 34, "S 3p": 33, "Tl 6p": 18, "Pt 5d": 2, "the rest": 14}, "shares_of_the_highest_filled_state_percent": {"S 3p": 58, "Pd 4d": 25, "Tl 6s": 14, "Tl 6p": 1, "the rest": 2}, "shares_of_the_lowest_empty_state_percent": {"Pd 4d": 37, "S 3p": 28, "Tl 6p": 19, "the rest": 15}}, "structure": {"cell": {"a": 7.066, "c": 6.127}, "sites": [["Tl", "2d", "1/3", "2/3", 0.3802], ["Pd", "3e", 0.5, 0, 0], ["Pt", "1a", 0, 0, 0], ["S", "6i", 0.1691, 0.8309, 0.8033]], "relaxed_in": "r²SCAN", "starting_structure": "a calculated one from the Open Quantum Materials Database"}, "ground_state": {"method": "r²SCAN", "program": "our DFT code", "energy_above_hull_meV_per_atom": 0, "magnetic_order": "none"}, "notes_on_the_results": {"notes": ["Part of Tl 6p lies far down, among the s bands, which pull its lower mark down to −12.6 eV, and can pull its centre too, which comes out at −3.82 eV, so neither is given as a value.", "The remaining notes are on the crystal's structure and ground state.", "Without spin–orbit coupling, a narrow gap in r²SCAN of a compound of Sb, Te, Hg or Tl can be too wide as well as too narrow."]}, "run_times": {"this_property": ["Our DFT code, r²SCAN single point with density of states (12 atoms, 5×5×5 k-mesh, 9×9×9 k-mesh for the density of states): 16 s on 16 vCPUs (Intel Xeon)."]}}